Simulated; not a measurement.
{"formula": "MgF2", "space_group": "Pbcn", "property": "point defect", "of": {"defect": "interstitial Mg"}, "method": {"name": "DD-RSH-CAM supercell at one k-point, with the atoms held where r²SCAN left them after a search in PBEsol, and corrected for its size", "program": "VASP 6.6.1, with our DFT code for the band gap and the permittivities, and pydefect 0.10.1 for the correction", "known_error": "This sort of defect wasn't checked systematically, but donors' levels deeper than 0.1 eV were 0.4 eV from measured ones on average, and anion vacancies' 0.2 eV."}, "notes": ["Charges from +2 to 0 were calculated, in a supercell of 96 atoms whose images lie 10.7 Å apart. There, at one mean-value k-point, away from Γ, VASP relaxed nine defect structures with PBEsol, and then, with r²SCAN, the best at each charge that the defect held. A relaxation stops, often at its first step in the second functional, once it is predicted to gain under 4 meV more in the first or 8 meV in the second, and that gain is counted. One that runs out of steps may have up to 50 meV left. The size correction (after Kumagai and Oba) uses a static permittivity of 5.3 to 5.5 by axis.", "Only the nearest neighbours are listed, so longer bonds may be left out.", "In our tests on seven alkali halides, DD-RSH-CAM's gap was within 0.45 eV of the measured one in five, and 0.8 and 1.3 eV too wide in the two fluorides. So this gap may be too wide, and levels may lie nearer one edge or both than is given.", "The remaining notes are on the crystal's structure and ground state.", "The gap of a halide in r²SCAN is typically 25 to 35% too narrow, by our tests."], "caution": "Some of these results are doubtful; see the notes after them.", "structure": {"cell": {"a": 4.582, "b": 5.554, "c": 5.045}, "sites": [["Mg", "4c", 0, 0.1565, 0.25], ["F", "8d", 0.2297, 0.1151, 0.5822]], "relaxed_in": "r²SCAN", "starting_structure": "a calculated one from the Materials Cloud three-dimensional crystals database, as copied in the data set Massive Atomic Diversity"}, "values": {"host_band_gap_eV": 14.35, "stable_charges": [2, 1, 0], "further_charges_may_be_stable": true, "transition_levels": [{"charges": "+2/+1", "above_valence_band_eV": 11.67, "below_conduction_band_eV": 2.69}, {"charges": "+1/0", "above_valence_band_eV": null, "below_conduction_band_eV": null}]}, "ground_state": {"method": "r²SCAN", "program": "our DFT code", "energy_above_hull_meV_per_atom": 7, "magnetic_order": "none"}, "notes_on_the_results": {"notes": ["VASP then ran DD-RSH-CAM on three of the defect's structures and on the perfect cell, with the atoms held. Those are the states that were stable in r²SCAN or might become so, and the hybrid hasn't tested any other charge. The valence-band top is the perfect cell's highest level, moved by r²SCAN's step from its k-point to the true top, and the gap of 14.4 eV is DD-RSH-CAM's by our DFT code. DD-RSH-CAM's share of exact exchange falls from 100% at short range to 51% at long range, which is the inverse of the crystal's electronic permittivity, and is half way between at 0.3 Å.", "As the Fermi level rises through the gap, the defect's charge goes from +2 to +1, then 0. (+2/+1) lies 11.67 eV above the valence-band top and 2.69 eV below the conduction-band bottom. (+1/0) isn't settled: at a charge of 0, a further electron may well be held like the one before it, but this method can't show by how much. It isn't known whether the defect can turn negative.", "Counting from the valence-band top, the study from r²SCAN's energies, in HSE06's gap of 9.7 eV, has (+2/+1) at 7.22 eV; (+1/0) not settled. That puts (+2/+1) 2.44 eV below HSE06's conduction-band bottom. That study's energy at a charge of +1 isn't plain r²SCAN's, whose self-interaction tends to spread a carrier. The trapped electron's energy is taken from its orbital, as calculated in the same structure without that carrier. Not all of that study's levels are settled.", "At a charge of +2, it has 6 F at 1.92 to 1.95 Å. At a charge of +1, with one unpaired electron and 57% of the atoms' spin on two Mg, it has 6 F at 1.95 to 2.18 Å, and one Mg atom has moved 0.8 Å away from it.", "With self-interaction taken out, the study in r²SCAN traps an electron 2.44 eV from the conduction-band bottom, at a charge of +1. Methods can differ by half an eV or more on such a carrier, even on one structure.", "The remaining notes are on the crystal's structure and ground state.", "The crystal lies 7 meV per atom above another structure of this formula, one from the Materials Project in space group P4_2/mnm."]}, "run_times": {"this_property": ["Our DFT code, r²SCAN DFPT permittivity and Born charges with their ground state (12 atoms, 72 k-points, further k-points of its own for the field's response): 6 s on 16 vCPUs (AMD EPYC).", "Our DFT code, RPA@r²SCAN dielectric matrix at one q-point with its ground state (12 atoms, 4 k-points, 1,152 empty bands, 150 eV screening cutoff): 15 s on 16 vCPUs (AMD EPYC).", "Our DFT code, DD-RSH-CAM single point (12 atoms, 54 k-points): 18 s on 16 vCPUs (AMD EPYC).", "Our DFT code, DD-RSH-CAM's screened stand-in single point with band energies (12 atoms, 54 k-points, bands at 1 k-point): 25 s on 16 vCPUs (AMD EPYC).", "Our DFT code, r²SCAN single point (12 atoms, 72 k-points): 3 s on 4 vCPUs (AMD EPYC 9R05).", "Our DFT code, HSE06 single point with band energies (12 atoms, 54 k-points, bands at 1 k-point): 17 s on 16 vCPUs (AMD EPYC).", "Our DFT code, r²SCAN single point with band energies (12 atoms, 192 k-points, bands at 4 k-points): 9 s on 4 vCPUs (AMD EPYC).", "Our DFT code, r²SCAN DFPT Γ-point phonons, permittivity and Born charges with their ground state (12 atoms, 72 k-points, further k-points of its own for the field's response): 13 s on 16 vCPUs (AMD EPYC).", "pydefect, finite-size charge corrections, 19 runs: 2 to 5 s each on 4 vCPUs (AMD EPYC), summing to 58 s.", "Its runs, timed or not, include those on the perfect crystal, and the semilocal search for the defect's structures."]}}